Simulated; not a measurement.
{"formula": "MnV4O12", "space_group": "P1", "property": "Bader charges", "method": {"name": "r²SCAN+U (U = 1.7 eV on Mn and 1 eV on V), with Bader's analysis of the density", "program": "our DFT code", "known_error": "In our tests on over 100 crystals, our DFT code's and VASP's mean charges of an element differed by 0.01 e in the median, and by about 0.3 e at most, in perchlorates, where our DFT code's match a calculation with all the electrons."}, "notes": ["Sites are numbered by element in the order of the structure's list, and are given only where an element's atoms differ by 0.05 e or more.", "A Bader charge is not an oxidation state: in a salt it's usually smaller, and in an alloy it also counts how the atoms share the space.", "Our own script averages the atoms' charges, and gives any maximum of the density on a bond between two like atoms of a non-metal or metalloid to those atoms.", "The remaining notes are on the crystal's structure and ground state.", "In our tests on oxides, the gap in r²SCAN with a U missed measured ones by 0.5 eV on average, and was about as often too wide as too narrow.", "r²SCAN+U can choose the wrong magnetic order, or give one to a crystal that really has none."], "values": {"mean_charges_e": {"Mn": 2.01, "V": 2.35, "O": -0.95}, "charges_of_unlike_sites_e": {"O1": -1.0, "O2": -1.02, "O3": -0.91, "O4": -0.81, "O5": -0.92, "O6": -1.02, "O7": -0.8, "O8": -0.86, "O9": -1.03, "O10": -1.08, "O11": -1.08, "O12": -0.89}, "mean_basin_volumes_Å3": {"Mn": 6.6, "V": 6.5, "O": 12.6}}, "structure": {"cell": {"a": 4.842, "b": 5.239, "c": 7.332, "alpha": 83.16, "beta": 88.87, "gamma": 88.87}, "sites": [["Mn", "1a", -0.001, -0.0025, -0.0002], ["V", "1a", 0.0126, 0.5984, 0.7774], ["V", "1a", 0.4712, 0.1007, 0.2851], ["V", "1a", 0.5162, 0.1284, 0.7699], ["V", "1a", 0.9764, 0.5876, 0.3072], ["O", "1a", 0.1133, 0.668, 0.0685], ["O", "1a", 0.1977, 0.9552, 0.7758], ["O", "1a", 0.1917, 0.3388, 0.3641], ["O", "1a", 0.3208, 0.8429, 0.3743], ["O", "1a", 0.3211, 0.4533, 0.7516], ["O", "1a", 0.3329, 0.1415, 0.0663], ["O", "1a", 0.6151, 0.1279, 0.5606], ["O", "1a", 0.6902, 0.4506, 0.2637], ["O", "1a", 0.7176, 0.8518, 0.8786], ["O", "1a", 0.8133, 0.9684, 0.2267], ["O", "1a", 0.8273, 0.3141, 0.8771], ["O", "1a", 0.8903, 0.6463, 0.5668]], "relaxed_in": "r²SCAN+U (U = 1.7 eV on Mn and 1 eV on V)", "starting_structure": "a calculated one from the Materials Project"}, "ground_state": {"method": "r²SCAN+U", "program": "our DFT code", "energy_above_hull_meV_per_atom": 70, "magnetic_order": "antiferromagnetic"}, "run_times": {"this_property": ["Our DFT code, r²SCAN+U single point with Bader charges (34 atoms, 108 k-points, spin-polarised): 1.8 min on 16 vCPUs (Intel Xeon)."]}}